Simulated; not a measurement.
{"formula": "MgBe2As2", "space_group": "P-3m1", "property": "Seebeck coefficient against doping and temperature", "of": {"carriers": "electrons"}, "method": {"name": "Boltzmann equation at a constant relaxation time, on r²SCAN's bands with spin–orbit coupling", "program": "The DFT code and BoltzTraP2 26.3.1", "known_error": "In our tests on 18 doped crystals with gaps under 1 eV in r²SCAN, it missed 76 measured coefficients by 24 μV/K in the median, and nine in ten by under 100."}, "notes": ["BoltzTraP2 interpolated the bands from 158 k-points that symmetry leaves distinct, and misses further points near the edges by about 1 meV.", "Each mass is that of one parabolic band with as many electrons and the same conductivity or Seebeck coefficient. Those are of the electrons alone, and count the undoped crystal's own among them.", "The values without an axis are for grains of all orientations side by side.", "While one sign of carrier conducts, the coefficient depends on how the relaxation time changes with energy, and not on its length. The second set of values has scattering in proportion to the density of states, which in doped crystals missed measurements by more, nearly always falling short, and sometimes had the wrong sign.", "Doping only moves the Fermi level in the static crystal's bands, which is crude at 10²¹ per cm³. Phonon drag and polarons are left out, and whether the crystal can be so doped or so heated isn't calculated."], "caution": "Some of these results are doubtful; see the notes after them.", "values": {"net_doping_per_cm3": [1e+18, 1e+19, 1e+20, 1e+21], "seebeck_coefficient_microvolt_per_K": {"300 K": [-405, -214, -69, null], "600 K": [-494, -299, -124, null], "900 K": [-448, -351, -169, null]}, "seebeck_coefficient_with_scattering_by_density_of_states_microvolt_per_K": {"300 K": [-356, -172, -46, null], "600 K": [-447, -254, -90, null], "900 K": [-431, -302, -125, null]}, "seebeck_coefficient_by_axis_microvolt_per_K": {"a": {"300 K": [-405, -214, -69, null], "600 K": [-494, -299, -124, null], "900 K": [-410, -351, -170, null]}, "c": {"300 K": [-405, -214, -69, null], "600 K": [-494, -299, -124, null], "900 K": [-502, -351, -168, null]}}, "conductivity_over_relaxation_time_1e18_per_ohm_m_s": {"300 K": [0.09, 0.9, 8.8, null], "600 K": [0.089, 0.89, 8.7, null], "900 K": [0.11, 0.88, 8.6, null]}, "conductivity_over_relaxation_time_by_axis_1e18_per_ohm_m_s": {"a": {"300 K": [0.076, 0.76, 7.4, null], "600 K": [0.075, 0.75, 7.4, null], "900 K": [0.095, 0.74, 7.3, null]}, "c": {"300 K": [0.12, 1.2, 12, null], "600 K": [0.12, 1.2, 11, null], "900 K": [0.14, 1.1, 11, null]}}, "undoped_seebeck_coefficient_microvolt_per_K": {"600 K": -220, "900 K": -174}, "undoped_seebeck_coefficient_with_scattering_by_density_of_states_microvolt_per_K": {"600 K": -265, "900 K": -262}, "undoped_seebeck_coefficient_by_axis_microvolt_per_K": {"a": {"600 K": -53, "900 K": -51}, "c": {"600 K": -557, "900 K": -412}}, "undoped_conductivity_over_relaxation_time_1e18_per_ohm_m_s": {"600 K": 0.0026, "900 K": 0.058}, "undoped_conductivity_over_relaxation_time_by_axis_1e18_per_ohm_m_s": {"a": {"600 K": 0.0026, "900 K": 0.057}, "c": {"600 K": 0.0026, "900 K": 0.059}}, "undoped_carriers_of_each_sign_per_cm3": {"600 K": 1.9e+16, "900 K": 4.3e+17}, "fermi_level_above_the_conduction_band_bottom_eV": {"300 K": [-0.06, 0.01, 0.15, null], "600 K": [-0.17, -0.04, 0.14, null], "900 K": [-0.29, -0.12, 0.11, null]}, "conductivity_mass_in_electron_masses": {"300 K": [0.31, 0.31, 0.32, null], "600 K": [0.32, 0.32, 0.32, null], "900 K": [0.32, 0.32, 0.33, null]}, "seebeck_mass_in_electron_masses": {"300 K": [0.5, 0.5, 0.51, null], "600 K": [0.5, 0.51, 0.51, null], "900 K": [0.51, 0.51, 0.52, null]}, "highest_power_factor_over_relaxation_time_1e10_W_per_m_K2_s": {"300 K": 4.8, "600 K": 14, "900 K": 37}, "doping_at_that_power_factor_per_cm3": {"300 K": 3e+19, "600 K": 6e+20, "900 K": 7e+20}, "seebeck_coefficient_at_that_power_factor_microvolt_per_K": {"300 K": -131, "600 K": -52, "900 K": -82}, "with_a_coefficient_of_at_least_100_microvolt_per_K": {"highest_power_factor_over_relaxation_time_1e10_W_per_m_K2_s": {"600 K": 14, "900 K": 27}, "doping_at_that_power_factor_per_cm3": {"600 K": 9e+19, "900 K": 3e+20}, "seebeck_coefficient_at_that_power_factor_microvolt_per_K": {"600 K": -132, "900 K": -100}}, "gap_of_these_bands_eV": 0.75}, "structure": {"cell": {"a": 3.779, "c": 6.416}, "sites": [["Mg", "1a", 0, 0, 0], ["Be", "2d", "1/3", "2/3", 0.375], ["As", "2d", "1/3", "2/3", 0.7362]], "relaxed_in": "r²SCAN", "starting_structure": "a calculated one from the Materials Project"}, "ground_state": {"method": "r²SCAN", "program": "dft", "energy_above_hull_meV_per_atom": 0, "magnetic_order": "none"}, "notes_on_the_results": {"notes": ["The undoped crystal's own electrons and holes change the coefficient by 10 μV/K or more up to 10¹⁸ per cm³ at 900 K, and the second set's often at heavier doping and lower temperature too. Those values hang on the gap, and on giving electrons and holes the same relaxation time. r²SCAN usually makes a gap too narrow. HSE06 gives these bands a gap of 0.84 eV.", "The bands have a gap of 0.75 eV, against a gap of 0.86 eV without spin–orbit coupling.", "Within 0.3 eV of their bottom, the conduction bands have minima at K (2 valleys). Valleys with a barrier of under 15 meV between them count as one.", "The undoped values hang on the gap, and the coefficient above all on the assumption that electrons and holes have the same relaxation time. At 600 K they hold only for a perfect crystal, since a real one's defects can outnumber so few carriers. At 300 K the gap is too wide for the sums to give them.", "A null Seebeck coefficient at one doping is where the Fermi level would lie over 0.5 eV beyond the gap, which wasn't calculated.", "The highest power factor is sought among the dopings of 10¹⁷ to 10²¹ per cm³ that give the coefficient the carriers' own sign, and leave the Fermi level within 0.5 eV of the gap. At 600 and 900 K it is still rising at one of those limits. At 600 and 900 K its coefficient is under 100 μV/K in size, so the carriers' own conduction of heat would leave a poor thermoelectric.", "The remaining notes are on the crystal's structure and ground state.", "At its size, the gap in r²SCAN is typically 20 to 40% too narrow, by our tests, and can be under half the real one."]}, "run_times": {"this_property": ["r²SCAN+SOC single point with band energies, 2 runs (5 atoms, 288 k-points): 6 s (bands at 85 k-points) and 7 s (bands at 69 k-points) on 16 vCPUs (AMD EPYC).", "r²SCAN+SOC single point with band energies (5 atoms, 288 k-points, bands at 44 k-points): 15 s on 4 vCPUs (AMD EPYC).", "BoltzTraP2, band interpolation and Boltzmann transport (5 atoms, 5 bands, 158 irreducible k-points): 5 s on 4 vCPUs (Intel Xeon).", "BoltzTraP2, band interpolation and search for valleys (5 atoms, 5 bands, 158 irreducible k-points): 3 s on 4 vCPUs (Intel Xeon).", "Together these used 5.0 vCPU-minutes."]}}